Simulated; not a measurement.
{"formula": "TmPO4", "space_group": "I4_1/amd", "property": "the elastic constants, and the bulk, shear and Young's moduli", "method": {"name": "small strains, starting from the crystal as relaxed in LAK", "program": "VASP 6.6.1", "run_in": "LAK", "as_run": ["VASP strained the relaxed crystal, in LAK."], "in_general": "The cell is strained slightly along each independent direction, its atoms are relaxed, and the elastic constants are read from the stresses, in the ground state's own method and magnetic order. The moduli are Hill's means for a dense polycrystal at 0 K. They say how a perfect crystal gives at first, and nothing of when it yields or breaks. Our DFT code, VASP or ABINIT gives the forces and stresses, and our own scripts fit the constants to them. Outside our DFT code they also relax the atoms, and they correct VASP's stress for its cutoff.", "caveats": ["Our PAW files hold the 4f electrons of Tm in the core, as those of a trivalent ion, so its 4f moments and levels are left out unless a method treats that shell by name."]}, "notes": ["VASP strained the relaxed crystal, in LAK."], "caution": "Some of these results are doubtful; see the notes after them.", "structure": {"origin_choice": 2, "cell": {"a": 6.829, "c": 5.981}, "sites": [["Tm", "4a", 0, 0.75, 0.125], ["P", "4b", 0, 0.25, 0.375], ["O", "16h", 0, 0.0743, 0.2139]], "relaxed_in": "LAK", "starting_structure": "a measured one from the Crystallography Open Database"}, "values": {"bulk_modulus_in_GPa": 164, "shear_modulus_in_GPa": 74, "Young's_modulus_in_GPa": 192}, "notes_on_the_results": {"notes": ["Elastic constants in GPa (atoms relaxed under strains of about 1%, x along a and y in the plane of a and b): C₁₁ = 303, C₁₂ = 34.9, C₁₃ = 111, C₃₃ = 398, C₄₄ = 84.8, C₆₆ = 22.7.", "A polycrystal, by Hill's mean: bulk modulus 164 GPa, shear modulus 73.7 GPa, Young's modulus 192 GPa, Poisson's ratio 0.30. The crystal is so anisotropic that the mean is only a rough guide, since Reuss's and Voigt's bounds put the shear modulus between 59.2 and 88.2 GPa."]}, "run_times": {"this_calculation": ["The learned potential PET-OMat, finite-difference Hessian to precondition DFT's relaxation, 4 runs (12 atoms): 9 to 11 s each on 4 vCPUs (Intel Xeon), summing to 39 s.", "VASP, LAK relaxation in a fixed cell for the elastic constants, 4 runs (12 atoms, 5×5×5 k-mesh, 3 steps): 1.8 to 3.4 min each on 16 vCPUs, summing to 9.7 min.", "Together these used 2.6 vCPU-hours."]}}